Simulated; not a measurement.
{"formula": "Li4Cu3O6", "space_group": "Cm", "property": "orbital make-up of the electronic states", "method": {"name": "r²SCAN, with Löwdin's projections of the states", "program": "our DFT code", "known_error": "In our tests on 61 crystals, our DFT code and VASP agreed within 0.05 eV on a centre and 1 point on a share nine times in ten, but another choice of orbitals often changes a share by 10 to 60% of itself, and typically moves a centre by 0.1 eV, or by 0.3 for an early metal's d and 0.7 for a metal's p."}, "notes": ["Our DFT code projects the states on free atoms' orbitals, made orthogonal by Löwdin's method, and our own script averages over energy, so counts and shares are approximate.", "A shell's centre is the mean energy of the middle 80% of its filled states, over all its element's atoms, and its marks are the means around their 10% and 90% points. Its count includes its share of the bonds, so a formally empty shell has one too.", "What a shell has below the lowest energy that is counted, as in the 2s bands of N, O and F, is left out, so its count can be short.", "Energies are from the Fermi level, and states are counted down to −12 eV. A shell may have gaps between its marks, so its centre is a mean and needn't be a level. Weight in a distant band can pull a mark far out, and the centre too.", "Densities of states are of both spins, and are converged to about 5%, except beside narrow peaks and in dips. Those at the Fermi level are averaged over about 0.1 eV, so beside a steep edge they take in its tail.", "The rest of the states lies in shells that aren't named, such as most elements' outer s, or in no orbital, as between the atoms. Most metals' empty p shells aren't projected on, so their neighbours' counts and shares take in part of that weight.", "The remaining notes are on the crystal's structure and ground state.", "Without a U, r²SCAN can turn an insulating oxide or halide with moments into a metal.", "r²SCAN can give a metal moments that are too large, or that the real one lacks, and can choose the wrong order."], "caution": "The crystal's structure or ground state is in some doubt; see the notes after the results.", "values": {"filled_shells": {"Cu 3d": {"electrons_per_atom": 9.1, "centre_eV": -3.56, "lower_mark_eV": -6.0, "upper_mark_eV": -1.6}, "O 2p": {"electrons_per_atom": 5.2, "centre_eV": -3.71, "lower_mark_eV": -6.2, "upper_mark_eV": -1.5}}, "states_at_the_fermi_level_per_eV_per_atom": 0.16, "mean_states_per_eV_per_atom_in_ranges_from_the_fermi_level": {"−1.5 to 0 eV": 0.29, "−0.3 to 0 eV": 0.2, "0 to 0.3 eV": 0.15, "0 to 1.5 eV": 0.23}, "shares_at_the_fermi_level_percent": {"O 2p": 56, "Cu 3d": 39, "the rest": 6}, "states_at_the_fermi_level_per_eV_per_atom_of_its_element": {"Cu 3d": 0.28, "O 2p": 0.2}}, "structure": {"cell": {"a": 10.062, "b": 8.159, "c": 7.19, "beta": 116.83}, "sites": [["Li", "2a", 0, 0, 0], ["Li", "2a", 0.4045, 0, 0.693], ["Li", "4b", 0.0224, 0.3374, 0.0458], ["Li", "4b", 0.2206, 0.1639, 0.2896], ["Li", "4b", 0.3179, 0.3389, 0.6006], ["Cu", "2a", 0.2255, 0, 0.9087], ["Cu", "2a", 0.5159, 0, 0.4204], ["Cu", "4b", 0.0063, 0.1636, 0.416], ["Cu", "4b", 0.2118, 0.3333, 0.8885], ["O", "2a", 0.0822, 0, 0.3146], ["O", "2a", 0.6033, 0, 0.9341], ["O", "2a", 0.7976, 0, 0.8], ["O", "2a", 0.9222, 0, 0.4992], ["O", "4b", 0.1034, 0.3208, 0.3453], ["O", "4b", 0.1394, 0.1638, 0.9938], ["O", "4b", 0.3169, 0.1649, 0.8353], ["O", "4b", 0.4183, 0.1731, 0.4949]], "relaxed_in": "r²SCAN", "starting_structure": "a calculated one from the Materials Project"}, "ground_state": {"method": "r²SCAN", "program": "our DFT code", "energy_above_hull_meV_per_atom": 17, "magnetic_order": "ferromagnetic", "kind_of_order_is_decided_in_this_method": false}, "notes_on_the_results": {"notes": ["Within 1.5 eV of the Fermi level the density of states, per eV and atom and averaged over about 0.1 eV, is highest (0.73) at the lower end of that range. Unaveraged, it is under 0.002, as in a gap or a very light band, from about −0.82 to −0.52 eV.", "The remaining notes are on the crystal's structure and ground state.", "Learned potentials relaxed some other structures of this formula and put them higher, and DFT didn't calculate them, so one may still be lower.", "The magnetic order is undecided, since the lowest states are too close to rank with confidence.", "The ground state's Fermi level lies about 0.5 eV above a gap of about 0.3 eV, with 2 electrons between them for every 26 atoms."]}, "run_times": {"this_property": ["Our DFT code, r²SCAN single point with density of states (26 atoms, 6×6×6 k-mesh, 1,210-point k-mesh for the density of states, spin-polarised): 7.7 min on 16 vCPUs (Intel Xeon)."]}}